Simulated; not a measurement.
{"formula": "Ta4Ir5Sb5", "space_group": "I-4", "property": "second-order optical susceptibility", "method": {"name": "r²SCAN perturbation theory to third order, for the electrons at low frequency with the ions held", "program": "The DFT code for the response for the crystal's structure, with our own scripts for the figures over directions", "known_error": "In our tests on CdTe, ZnGeP₂, GaAs and ZnO, whose gaps in r²SCAN are under 1.5 eV, the largest entries were 1.2, 1.2, 1.35 and 3.2 times those measured with infrared light (ZnO's by Zu et al., arXiv:2304.14532), and a smaller entry was far rougher."}, "notes": ["The response has local fields but no excitons, and keeps r²SCAN's own gap, which is about 1.1 eV on its k-mesh, though a mesh can miss the band edges.", "d is half of χ⁽²⁾, in Voigt's notation with x, y and z along a, b and c. Symmetry, and Kleinman's at low frequency, gives the entries that aren't listed, and all change sign in the inverted crystal.", "A powder's d is Kurtz and Perry's root mean square over orientations, which ignores phase matching. The largest d is a size, without its sign.", "The values leave out spin–orbit coupling."], "caution": "The crystal's structure or ground state is in some doubt; see the notes after the results.", "values": {"powder_d_pm_per_V": 1.85, "largest_d_with_pump_and_harmonic_polarised_alike_pm_per_V": 2.52, "light_polarised_for_that_d": "at θ = 55° from z and φ = 4° from x", "d_pm_per_V": {"d31": 2.16, "d14": 0.31}, "refractive_indices_for_light_polarised": {"across c": 4.004, "along c": 4.03}, "miller_ratio_pm_per_V": 0.001}, "structure": {"cell": {"a": 9.732, "c": 6.221}, "sites": [["Ta", "8g", 0.0974, 0.1983, 0.2538], ["Ir", "2a", 0, 0, 0], ["Ir", "8g", 0.1089, 0.715, 0.4758], ["Sb", "2c", 0, 0.5, 0.25], ["Sb", "8g", 0.089, 0.2185, 0.7572]], "relaxed_in": "r²SCAN", "starting_structure": "a calculated one from the Open Quantum Materials Database"}, "ground_state": {"method": "r²SCAN", "program": "dft", "energy_above_hull_meV_per_atom": 0, "magnetic_order": "none"}, "notes_on_the_results": {"notes": ["Miller's ratio is the powder's d over the cube of the mean linear susceptibility. The run bounds its own numerical error at 0.01 pm/V in an entry of d, which leaves out the errors of the cutoff and the PAW data.", "The structure was relaxed with older ones.", "The remaining notes are on the crystal's structure and ground state.", "Without spin–orbit coupling, a narrow gap in r²SCAN of a compound of Sb, Te, Hg or Tl can be too wide as well as too narrow."]}, "run_times": {"this_property": ["r²SCAN DFPT Raman tensors and χ⁽²⁾ with their ground state (14 atoms, 4×4×4 k-mesh, further k-points of its own for the field's response): 21 min on 16 vCPUs (Intel Xeon)."]}}